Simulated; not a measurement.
{"formula": "Eu2ZnSi2O7", "space_group": "P-42_1m", "property": "relaxed structure and formation energy", "method": {"name": "r²SCAN", "program": "dft", "known_error": "On oxides and halides in our tests, it missed measured formation enthalpies by 0.07 eV per atom and volumes by 1% on average. Its competing phases and elements may have used any of our builds. Put on one zero, their energies agreed within 0.13 meV per atom in nine of ten, but about one magnetic run in fifty ended in another state."}, "notes": ["A learned potential took the relaxation's first steps, and DFT finished it. No distortion of lower symmetry was looked for, except any that an order of spins or orbitals brings, so the crystal may be unstable against one.", "The hull is built from a list of measured and predicted phases of these elements, in the same method. Most of those were relaxed by a learned potential and then loosely by DFT, which in a few left the potential's cell as it was.", "A label such as O1 counts that element's sites, in the structure's order.", "r²SCAN can make the volume of a compound of divalent Eu 5% too small.", "r²SCAN can choose the wrong magnetic order in a metal."], "caution": "Some of these results are doubtful; see the notes after them.", "structure": {"cell": {"a": 7.986, "c": 5.159}, "sites": [["Eu", "4e", 0.1645, 0.6645, 0.4922], ["Zn", "2a", 0, 0, 0], ["Si", "4e", 0.3607, 0.8607, 0.0526], ["O", "2c", 0, 0.5, 0.8422], ["O", "4e", 0.3591, 0.8591, 0.7421], ["O", "8f", 0.0801, 0.19, 0.8]], "relaxed_in": "r²SCAN", "before_relaxation": {"source": "a guess, made by putting other elements into another crystal's structure, and relaxing or resizing it with learned potentials", "space_group": "P-42_1m", "cell": {"a": 7.978, "c": 5.158}, "sites": [["Eu", "4e", 0.1639, 0.6639, 0.4919], ["Zn", "2a", 0, 0, 0], ["Si", "4e", 0.3603, 0.8603, 0.0513], ["O", "2c", 0, 0.5, 0.8449], ["O", "4e", 0.3591, 0.8591, 0.7401], ["O", "8f", 0.0804, 0.1899, 0.7994]]}}, "values": {"formation_energy_eV_per_atom": -2.967, "energy_above_hull_meV_per_atom": 0, "cohesive_energy_eV_per_atom": 5.89, "band_gap_eV": 0.0, "states_at_fermi_level_per_eV_per_atom": 0.05, "unenhanced_sommerfeld_coefficient_mJ_per_K2_per_mol_of_atoms": 0.12, "density_g_per_cm3": 5.42, "volume_Å3_per_atom": 13.71, "magnetic_order": "ferromagnetic", "kind_of_order_is_decided_in_this_method": false, "net_moment_μB_per_formula_unit": 14.0, "dimensions_of_bonding": 3, "is_polar": false, "nearest_neighbours_Å": {"Si–O": 1.6, "Zn–O": 1.94, "Eu–O": 2.54}, "neighbours": {"Eu": "8 O at 2.54 to 2.77 Å", "Zn": "4 O at 1.94 Å [ZnO₄ tetrahedron, angles 106 to 116°]", "Si": "4 O (1 at 1.60, 2 at 1.63 and 1 at 1.66 Å) [SiO₄ tetrahedron, angles 102 to 118°]", "O1": "2 Si at 1.66 Å (142° apart) and 2 Eu at 2.59 Å", "O2": "1 Si at 1.60 Å and 3 Eu (1 at 2.55 and 2 at 2.73 Å)", "O3": "1 Si at 1.63 Å, 1 Zn at 1.94 Å (Si–O–Zn 120°) and 2 Eu at 2.54 and 2.77 Å"}, "shortest_distances_of_other_pairs_Å": {"Zn–Si": 3.1, "Si–Si": 3.15, "Eu–Si": 3.17, "Eu–Eu": 3.72, "Eu–Zn": 3.92}, "lowest_mixture_of_other_formulas": [{"formula": "Eu5Si3O13", "space_group": "P6_3/m", "share_of_atoms": 0.7, "formation_energy_eV_per_atom": -3.287, "structure_is_from": "the Materials Project"}, {"formula": "SiO2", "space_group": "P3_221", "share_of_atoms": 0.175, "formation_energy_eV_per_atom": -3.021, "structure_is_from": "the Materials Project"}, {"formula": "Zn", "share_of_atoms": 0.067}, {"formula": "Zn2SiO4", "space_group": "R-3", "share_of_atoms": 0.058, "formation_energy_eV_per_atom": -2.263, "structure_is_from": "the Materials Project"}], "energy_above_that_mixture_meV_per_atom": -6}, "notes_on_the_results": {"notes": ["The states at the Fermi level are averaged over about 0.1 eV. Its bands overlap so little that this average may be what gives it most of them, so they and the Sommerfeld coefficient are only rough.", "Through its 8 O, Eu shares a face with 1 Eu, edges with 4 Eu and 3 Si, and corners with 4 Zn and 3 Si. Through its 4 O, Zn shares corners with 8 Eu and 4 Si. Through its 4 O, Si shares edges with 3 Eu, and corners with 3 Eu, 2 Zn and 1 Si (Si–O–Si 142°).", "The formation energy is relative to distorted bcc Eu (antiferromagnetic in r²SCAN), hcp Zn, diamond Si and O₂ molecules.", "Learned potentials relaxed some other structures of this formula and put them higher, and DFT didn't calculate them, so one may still be lower. The nearest is in space group C2/c, and is estimated to lie about 25 meV per atom higher.", "The relaxed crystal is itself among the listed phases, one built by analogy with a form of Sr₂ZnSi₂O₇.", "Going by its formulas, the lowest mixture of competing phases holds more trivalent Eu than the crystal does. r²SCAN binds that ion too weakly, and so puts the crystal too low against that mixture.", "The magnetic order is undecided, since the lowest states are too close to rank with confidence.", "Any gap is under 0.05 eV, as the valence and conduction bands touch or nearly do. They are at most 0.04 eV apart. r²SCAN puts europium's filled 4f states too high, which often closes a gap, and then makes its magnetic order unreliable. In that functional the crystal's electrons nearly fill whole bands, so the real one may well be a semiconductor."]}, "run_times": {"relaxation_and_ground_state": ["The learned potential PET-OMat, first guess at the structure, which DFT may not use (24 atoms): 9 s on 4 vCPUs (Intel Xeon).", "r²SCAN single point, 5 runs (24 atoms, spin-polarised): from 18 s (24 k-points) to 30 s (64 k-points, light settings) on 4 vCPUs (Intel Xeon), summing to 2.1 min.", "r²SCAN single point, 12 runs (spin-polarised): from 13 s (48 atoms, 36 k-points, light settings) to 86 s (48 atoms, 150 k-points) on 16 vCPUs, summing to 6.2 min.", "r²SCAN relaxation (24 atoms, 175 k-points, spin-polarised, 5 steps): 42 s on 16 vCPUs (Intel Xeon).", "r²SCAN single point with band energies, 3 runs (24 atoms, 300 k-points, spin-polarised): from 48 s (bands at 93 k-points) to 2.0 min (bands at 243 k-points) on 16 vCPUs, summing to 3.6 min.", "Together these used 3.0 vCPU-hours."]}}